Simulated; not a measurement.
{"series": "Guests making the same hops into vacancies of amorphous Ta₇₅Si₂₅, in which only the guest changes", "guest": "Sb", "host": "amorphous Ta₇₅Si₂₅", "what": "One Sb atom on a site of Ta, hopping into a vacancy of that site's element beside it. A real glass needn't diffuse by vacancies, which can close up, above all when it's warm.", "method": "Plane-wave PAW DFT in our DFT code, in neutral cells at the host's own lattice, with a Gaussian smearing of 0.1 eV and no vibrational terms. r²SCAN relaxed the atoms to about 0.025 eV/Å, and ran climbing-image elastic bands to 0.06, at the one k-point (¼, ¼, ¼) and without the program's default test that a top has only one unstable direction. Its energies are single points with a search for lower electronic states, on a shifted 2×2×2 mesh, with a smooth cutoff centred on 510 eV, and are extrapolated to no smearing. PBEsol and RPBE have the same structures, scaled to the host's volume in that functional, with no relaxation or search of their own, so a very low barrier can come out negative. They start from r²SCAN's state, or for a foreign guest from V to Ni afresh, with a moment on it.", "search": "The learned potential PET-MAD-S 1.6 tried 24 random vacancies, each with up to three of its nearest like atoms. 19 stayed open at both ends of a hop with a barrier, and each took its easiest such hop. r²SCAN ran 12 of them for the host's own atom, and these are among those that it confirmed. So they aren't a fair sample of all its sites, and probably favour that atom over a guest. A guest starts from that atom's band. The potential also relaxed three bowed paths for it, and r²SCAN ran the lowest that went another way, if that was about as low. Other neighbours' hops, and the vacancy's way back round the guest, weren't tried.", "definitions": "The substitution energy is that of exchanging a host atom for the guest, with both elements as reservoirs. It and the binding count from any lower state to which the host relaxed once its atom was put back (host_settled_by_eV). A vacancy's formation energy is against its own element too. The binding is positive where the guest makes the vacancy cheaper to form. The barrier is the path's top over its start. The activation over the host's own atom is the guest's barrier, less that atom's on the same hop and less the binding. An element's reference is its crystal, relaxed in each functional: rhombohedral Sb; body-centred cubic Ta. A rate is (kT/h) exp(−barrier/kT), with that prefactor assumed, for a guest that is already at the start. It ignores the hop back, and so is no rate of diffusion. Neighbours lie within 0.45 Å of the sum of the two covalent radii. Charges and volumes are Bader's, and are null where the program warned of unstable basins at or beside the guest, and for Be, whose charges proved erratic. Moments are Hirshfeld's, and in a host that is otherwise no magnet a small one on the cell alone may be an artefact. atoms_near lists those within 3.6 Å of the guest, by their x, y and z from it in Å. band is at the one k-point, and gives each image's distance of the guest from its start in Å, and its energy in eV. Of the other bands, an unfinished one was usually stopped as too high, so its top is no saddle, and one to no well ends under 0.05 eV below its top. band's_warnings are the program's own codes. estimated_change_at_a_relaxed_volume_eV comes from the pressures and the bulk modulus, and isn't included in any value.", "lab_check": "This sort of host hasn't been checked. In metallic glasses, changes between guests in the main method's mean activation over the host's own atom missed those in measured activation energies of diffusion by 105% of their size.", "known_errors": "Sites differ, and one guest's barriers in one host scatter by a median 60% of their mean. A missed path leaves a barrier too high. Twice as many bowed paths from another seed moved 48 barriers by a mean of 0.000 eV (0.0% of their mean size). Going from the one k-point to the mesh moved 1309 barriers of voids and vacancies by a mean of 0.05 eV (5% of their mean size), and a 3×3×3 mesh then moved 16 voids' barriers by a mean of 0.02 eV (1% of their mean size). VASP's r²SCAN, on the same structures, differed from 23 barriers by a mean of 0.005 eV (0.5% of their mean size). The test of a top's order left 13 voids' barriers unchanged, 12 of them in metallic glasses. Three more, in trial cells of nitrides, gave no comparison, as the repeat found a lower start. No larger cell was tried.", "the_host": {"cells": "3 periodic cells with no surface, chosen from four or five for a low energy and no strong Bragg peak, though so small a cell can be partly ordered or demixed. Learned potentials quenched them from the melt (NEP89, under 1 GPa, at about 4 and 60 K/ps). The learned PET-MAD-S 1.6 annealed each briefly and kept whichever of 770 or more local disturbances, swaps of unlike atoms among them, lowered it, and r²SCAN relaxed it to about zero stress. Such a glass can still settle further, and a deposited film can be more porous, less pure or crystalline.", "atoms_in_a_cell": {"Si": 25, "Ta": 75}, "in_r²SCAN_without_spin": {"density_g_cm3": 13.92, "one_cell's_rough_bulk_modulus_GPa": 210, "states_at_the_Fermi_level_per_eV_and_atom": 0.59, "mean_Bader_charges_e": {"Si": -1.31, "Ta": 0.44}}}, "over_the_hops": {"on_Ta_sites": {"substitution_energy_eV": {"count": 4, "mean": {"r²SCAN": 1.45, "PBEsol": 1.2, "RPBE": 1.43}, "r²SCAN's_range": [0.4, 2.56], "r²SCAN's_standard_error": 0.51, "methods'_agreement_beyond_0.05_eV": {"on_each_member's_sign": {"agree": 4, "disagree": 0}, "on_each_pair's_order": {"agree": 6, "disagree": 0}}}, "binding_to_the_vacancy_eV": {"count": 2, "mean": {"r²SCAN": 0.31, "PBEsol": 0.3, "RPBE": 0.33}, "r²SCAN's_range": [0.11, 0.51], "r²SCAN's_standard_error": 0.2, "methods'_agreement_beyond_0.05_eV": {"on_each_member's_sign": {"agree": 2, "disagree": 0}, "on_each_pair's_order": {"agree": 1, "disagree": 0}}}, "barrier_eV": {"count": 2, "mean": {"r²SCAN": 0.59, "PBEsol": 0.46, "RPBE": 0.51}, "r²SCAN's_range": [0.44, 0.74], "r²SCAN's_standard_error": 0.15, "methods'_agreement_beyond_0.05_eV": {"on_each_member's_sign": {"agree": 2, "disagree": 0}, "on_each_pair's_order": {"agree": 1, "disagree": 0}}}, "activation_over_the_host's_own_atom_eV": {"count": 2, "mean": {"r²SCAN": -0.18, "PBEsol": -0.23, "RPBE": -0.25}, "r²SCAN's_range": [-0.5, 0.14], "r²SCAN's_standard_error": 0.32, "methods'_agreement_beyond_0.05_eV": {"on_each_member's_sign": {"agree": 1, "disagree": 0, "too_close_to_tell": 1}, "on_each_pair's_order": {"agree": 1, "disagree": 0}}}}}, "hops": [{"hop": 1, "cell": 1, "between_sites_of": "Ta", "doubts": ["Some of these results are doubtful; see the notes after them."], "barrier_eV": {"r²SCAN": 0.74, "PBEsol": 0.58, "RPBE": 0.64}, "end_over_start_eV": {"r²SCAN": 0.79, "PBEsol": 0.65, "RPBE": 0.69}, "substitution_energy_eV": {"r²SCAN": 0.4, "PBEsol": 0.25, "RPBE": 0.52}, "binding_to_the_vacancy_eV": {"r²SCAN": 0.51, "PBEsol": 0.5, "RPBE": 0.54}, "activation_over_the_host's_own_atom_eV": {"r²SCAN": 0.14, "PBEsol": 0.06, "RPBE": 0.02}, "barrier_of_the_host's_own_atom_eV": {"r²SCAN": 0.08, "PBEsol": 0.02, "RPBE": 0.08}, "vacancy's_formation_energy_with_no_guest_eV": {"r²SCAN": 2.82, "PBEsol": 2.83, "RPBE": 2.61}, "log10_of_the_hop's_rate_per_s": {"100 °C": {"r²SCAN": 3.0, "PBEsol": 5.0, "RPBE": 4.3, "spread": 2.0}, "400 °C": {"r²SCAN": 7.6, "PBEsol": 8.8, "RPBE": 8.4, "spread": 1.2}}, "in_r²SCAN": {"with_no_vacancy": {"distance_from_the_site_Å": 0.4, "neighbours": {"Si": {"count": 1, "shortest_Å": 2.89, "mean_Å": 2.89}, "Ta": {"count": 9, "shortest_Å": 2.73, "mean_Å": 2.93}}, "charge_e": -0.92, "volume_Å³": 22.4, "moment_μB": 0.0}, "at_the_start": {"neighbours": {"Si": {"count": 1, "shortest_Å": 2.92, "mean_Å": 2.92}, "Ta": {"count": 7, "shortest_Å": 2.82, "mean_Å": 2.9}}, "charge_e": -0.73, "volume_Å³": 24.3, "moment_μB": 0.0, "atoms_near": "Ta -1.81 -2.13 0.36; Ta 2.36 1.47 0.49; Ta 0.96 0.45 -2.63; Ta -2.35 0.37 1.57; Ta 0.28 -1.33 2.58; Si -1.05 -1.58 -2.22; Ta -0.07 2.19 1.95; Ta 0.23 2.77 -1.35; Si -2.09 2.32 -0.05; Si 2.99 -0.82 -1.32"}, "at_the_top": {"neighbours": {"Si": {"count": 2, "shortest_Å": 2.76, "mean_Å": 2.82}, "Ta": {"count": 7, "shortest_Å": 2.8, "mean_Å": 3.03}}, "charge_e": -0.55, "volume_Å³": 24.3, "moment_μB": 0.0, "atoms_near": "Si 2.47 0.16 -1.22; Ta -0.60 -0.13 2.73; Ta -2.57 -1.07 0.60; Si -2.04 -0.32 -2.01; Ta 0.05 1.56 -2.44; Ta 1.36 2.55 0.54; Ta 2.61 0.19 1.47; Si 1.30 -1.84 2.14; Ta 2.22 -2.45 -0.29; Ta -0.76 -3.03 1.37"}, "moving_most_across_the_top": "the guest", "at_the_end": {"neighbours": {"Si": {"count": 2, "shortest_Å": 2.73, "mean_Å": 2.8}, "Ta": {"count": 8, "shortest_Å": 2.84, "mean_Å": 3.03}}, "charge_e": -0.58, "volume_Å³": 23.5, "moment_μB": 0.0}, "jump_Å": 1.81, "neighbours_left_behind": 3, "other_atoms_that_moved_over_1_Å": [], "band": [[0.0, 0.0], [0.1, 0.01], [0.2, 0.02], [0.6, 0.22], [1.1, 0.61], [1.5, 0.8], [1.8, 0.75]], "moved_with_spin": false, "rise_in_the_cell's_pressure_from_start_to_top_GPa": -0.32, "estimated_change_at_a_relaxed_volume_eV": {"barrier": -0.01}}, "notes_on_the_results": {"doubts": ["The end lies under 0.05 eV below the top, on the band or in the single points, so the guest may fall straight back."]}}, {"hop": 2, "cell": 1, "between_sites_of": "Ta", "no_barrier": "From both sites the guest relaxed to within 1 Å of one place, so it makes no hop between them.", "no_binding": "The guest's places with and without the vacancy are 2.6 Å apart, so the difference between two sites would count as binding.", "doubts": ["At the start, the guest lies over 1 Å from its place in the hop of the host's own atom."], "substitution_energy_eV": {"r²SCAN": 2.56, "PBEsol": 2.19, "RPBE": 2.39}, "barrier_of_the_host's_own_atom_eV": {"r²SCAN": 0.61, "PBEsol": 0.51, "RPBE": 0.55}, "vacancy's_formation_energy_with_no_guest_eV": {"r²SCAN": 3.33, "PBEsol": 3.31, "RPBE": 3.03}, "in_r²SCAN": {"with_no_vacancy": {"distance_from_the_site_Å": 0.1, "neighbours": {"Si": {"count": 3, "shortest_Å": 2.56, "mean_Å": 2.69}, "Ta": {"count": 9, "shortest_Å": 2.79, "mean_Å": 3.08}}, "charge_e": -0.49, "volume_Å³": 21.3, "moment_μB": 0.0}, "at_the_start": {"neighbours": {"Si": {"count": 1, "shortest_Å": 2.77, "mean_Å": 2.77}, "Ta": {"count": 9, "shortest_Å": 2.72, "mean_Å": 3.02}}, "charge_e": -0.59, "volume_Å³": 23.0, "moment_μB": 0.0, "atoms_near": "Ta 1.77 1.28 1.62; Si -2.30 -1.54 -0.01; Ta -0.70 -2.21 -1.82; Ta 0.90 2.35 -1.56; Ta -0.95 2.55 1.20; Si -1.90 1.92 -1.25; Ta 2.60 0.00 -1.47; Ta 2.38 -1.36 1.19; Ta -0.18 -2.86 1.04; Ta -0.37 0.40 -3.06; Si 1.68 -2.56 -0.95; Ta -3.29 0.85 0.58"}}}, {"hop": 3, "cell": 2, "between_sites_of": "Ta", "no_barrier": "From both sites the guest relaxed to within 1 Å of one place, so it makes no hop between them.", "no_binding": "The guest's places with and without the vacancy are 2.4 Å apart, so the difference between two sites would count as binding.", "doubts": ["At the start, the guest lies over 1 Å from its place in the hop of the host's own atom."], "substitution_energy_eV": {"r²SCAN": 0.8, "PBEsol": 0.63, "RPBE": 0.91}, "barrier_of_the_host's_own_atom_eV": {"r²SCAN": 0.41, "PBEsol": 0.32, "RPBE": 0.41}, "vacancy's_formation_energy_with_no_guest_eV": {"r²SCAN": 3.22, "PBEsol": 3.25, "RPBE": 3.02}, "in_r²SCAN": {"with_no_vacancy": {"distance_from_the_site_Å": 0.2, "neighbours": {"Si": {"count": 1, "shortest_Å": 2.59, "mean_Å": 2.59}, "Ta": {"count": 9, "shortest_Å": 2.66, "mean_Å": 2.89}}, "charge_e": -0.95, "volume_Å³": 21.7, "moment_μB": 0.0}, "at_the_start": {"neighbours": {"Si": {"count": 1, "shortest_Å": 2.95, "mean_Å": 2.95}, "Ta": {"count": 9, "shortest_Å": 2.74, "mean_Å": 3.0}}, "charge_e": -0.72, "volume_Å³": 23.3, "moment_μB": 0.0, "atoms_near": "Ta -0.51 0.06 -2.69; Ta 2.21 -1.63 0.71; Ta 1.74 1.57 1.63; Ta -1.34 0.35 2.58; Ta -0.53 -2.39 1.61; Si -1.87 2.00 -1.08; Si 1.00 -0.72 2.74; Ta 2.73 0.42 -1.22; Ta 0.82 2.63 -1.49; Ta -1.91 -2.28 -1.20; Si -2.86 -1.23 1.17; Ta -0.99 3.00 1.14"}}}, {"hop": 4, "cell": 3, "between_sites_of": "Ta", "barrier_eV": {"r²SCAN": 0.44, "PBEsol": 0.34, "RPBE": 0.38}, "end_over_start_eV": {"r²SCAN": -0.73, "PBEsol": -0.65, "RPBE": -0.59}, "substitution_energy_eV": {"r²SCAN": 2.02, "PBEsol": 1.74, "RPBE": 1.92}, "binding_to_the_vacancy_eV": {"r²SCAN": 0.11, "PBEsol": 0.1, "RPBE": 0.11}, "activation_over_the_host's_own_atom_eV": {"r²SCAN": -0.5, "PBEsol": -0.52, "RPBE": -0.51}, "barrier_of_the_host's_own_atom_eV": {"r²SCAN": 0.83, "PBEsol": 0.76, "RPBE": 0.78}, "vacancy's_formation_energy_with_no_guest_eV": {"r²SCAN": 1.88, "PBEsol": 1.84, "RPBE": 1.73}, "log10_of_the_hop's_rate_per_s": {"100 °C": {"r²SCAN": 7.0, "PBEsol": 8.3, "RPBE": 7.7, "spread": 1.3}, "400 °C": {"r²SCAN": 9.9, "PBEsol": 10.6, "RPBE": 10.3, "spread": 0.7}}, "in_r²SCAN": {"with_no_vacancy": {"distance_from_the_site_Å": 0.2, "neighbours": {"Si": {"count": 3, "shortest_Å": 2.58, "mean_Å": 2.76}, "Ta": {"count": 8, "shortest_Å": 2.68, "mean_Å": 2.99}}, "charge_e": -0.55, "volume_Å³": 20.4, "moment_μB": 0.0}, "at_the_start": {"neighbours": {"Si": {"count": 3, "shortest_Å": 2.55, "mean_Å": 2.72}, "Ta": {"count": 7, "shortest_Å": 2.82, "mean_Å": 3.01}}, "charge_e": -0.44, "volume_Å³": 21.9, "moment_μB": 0.0, "atoms_near": "Si -0.18 -0.84 2.40; Si -0.33 -0.82 -2.52; Ta 1.18 2.51 0.48; Ta -2.56 -0.59 1.12; Si 2.91 0.35 0.08; Ta 2.03 -1.67 -1.39; Ta -1.72 2.31 0.90; Ta 1.82 1.14 -2.13; Si -0.46 2.57 -1.55; Ta -2.67 0.33 -1.51; Ta 1.98 -2.12 1.61; Ta 2.38 0.57 2.59"}, "at_the_top": {"neighbours": {"Si": {"count": 2, "shortest_Å": 2.53, "mean_Å": 2.54}, "Ta": {"count": 9, "shortest_Å": 2.79, "mean_Å": 3.17}}, "charge_e": -0.43, "volume_Å³": 22.2, "moment_μB": 0.0, "atoms_near": "Si -0.02 -0.05 2.53; Si -0.28 -0.20 -2.53; Ta -2.50 -0.01 1.25; Ta 2.18 -1.13 -1.34; Ta -2.50 0.90 -1.37; Si 2.92 0.89 0.23; Ta 2.08 -1.52 1.76; Ta 1.85 1.68 -1.98; Ta 1.20 3.00 0.63; Si -0.41 3.04 -1.36; Ta 0.39 -3.40 -0.14; Ta -1.67 2.87 1.03; Ta -2.18 -1.94 -1.92"}, "moving_most_across_the_top": "the guest", "at_the_end": {"neighbours": {"Si": {"count": 2, "shortest_Å": 2.66, "mean_Å": 2.69}, "Ta": {"count": 9, "shortest_Å": 2.71, "mean_Å": 3.04}}, "charge_e": -0.56, "volume_Å³": 22.8, "moment_μB": 0.0}, "jump_Å": 1.96, "neighbours_left_behind": 4, "other_atoms_that_moved_over_1_Å": [], "band": [[0.0, 0.0], [0.1, 0.09], [0.2, 0.24], [0.6, 0.42], [1.2, -0.01], [1.6, -0.46], [1.8, -0.57], [2.0, -0.75]], "moved_with_spin": false, "rise_in_the_cell's_pressure_from_start_to_top_GPa": -0.22, "estimated_change_at_a_relaxed_volume_eV": {"barrier": -0.01}}}], "run_times": ["r²SCAN relaxations and elastic bands in our DFT code, for a hop into a vacancy, 3 runs (99 atoms): 36 to 43 s each on one H200.", "searches for lower electronic states, and single points in r²SCAN, PBEsol and RPBE, in our DFT code, 6 runs (99 to 100 atoms): 44 to 132 s each on one H200.", "a search for paths on the learned potential PET-MAD-S 1.6, 4 runs (99 atoms): 35 to 364 s each on 4 vCPUs (Intel Xeon).", "r²SCAN relaxations and elastic bands in our DFT code, for a hop into a vacancy, 5 runs (99 atoms): 20 to 42 s each on one H100.", "searches for lower electronic states, and single points in r²SCAN, PBEsol and RPBE, in our DFT code, 9 runs (99 to 100 atoms): 50 to 143 s each on one H100.", "r²SCAN relaxations in our DFT code, of a guest on the host's site, 4 runs (100 atoms): 248 to 339 s each on 8 vCPUs (AMD EPYC 9755).", "r²SCAN relaxation of an element's crystal in our DFT code, 2 runs (1 to 2 atoms): 11 to 18 s each on 8 vCPUs (AMD EPYC).", "PBEsol relaxation of an element's crystal in our DFT code, 2 runs (1 to 2 atoms): 8 to 12 s each on 8 vCPUs (AMD EPYC).", "RPBE relaxation of an element's crystal in our DFT code, 2 runs (1 to 2 atoms): 9 to 16 s each on 8 vCPUs (AMD EPYC)."]}